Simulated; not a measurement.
{"formula": "K3AlF6", "space_group": "I4/m", "property": "electric field gradients and quadrupole couplings", "method": {"name": "r²SCAN", "program": "dft", "known_error": "In our tests on 74 crystals, 83 quadrupole couplings of various elements lay typically 10% from the measured ones, and within 25% four times in five, though small ones can be far off."}, "notes": ["The gradients are for atoms at rest. Vzz is the tensor's principal value of largest size. A coupling is the size of eQVzz/h, for the isotope's tabulated quadrupole moment Q (Stone, IAEA, INDC(NDS)-0833, 2021). A site's number counts its element's sites in the structure's order.", "The remaining notes are on the crystal's structure and ground state.", "The gap of a halide in r²SCAN is typically 25 to 35% too narrow, by our tests."], "structure": {"cell": {"a": 13.263, "c": 8.573}, "sites": [["K", "2a", 0, 0, 0], ["K", "4d", 0, 0.5, 0.25], ["K", "8h", 0.2373, 0.4108, 0], ["K", "16i", 0.1044, 0.2172, 0.228], ["Al", "2b", 0, 0, 0.5], ["Al", "8h", 0.0925, 0.696, 0], ["F", "4e", 0, 0, 0.2908], ["F", "8h", 0.0364, 0.3529, 0], ["F", "8h", 0.0405, 0.8208, 0], ["F", "8h", 0.1416, 0.571, 0], ["F", "8h", 0.2195, 0.7495, 0], ["F", "8h", 0.3763, 0.5619, 0], ["F", "16i", 0.0938, 0.6976, 0.2125]], "relaxed_in": "r²SCAN", "starting_structure": "a calculated one from the Materials Project"}, "values": {"sites": {"K1": {"Vzz_1e21_V_per_m2": 0.56, "asymmetry": 0.0, "isotope": "39K", "quadrupole_coupling_size_MHz": 0.818, "highest_NQR_line_MHz": 0.409}, "K2": {"Vzz_1e21_V_per_m2": -0.41, "asymmetry": 0.0, "isotope": "39K", "quadrupole_coupling_size_MHz": 0.6, "highest_NQR_line_MHz": 0.3}, "K3": {"Vzz_1e21_V_per_m2": -1.4, "asymmetry": 0.38, "isotope": "39K", "quadrupole_coupling_size_MHz": 2.05, "highest_NQR_line_MHz": 1.05}, "K4": {"Vzz_1e21_V_per_m2": -1.26, "asymmetry": 0.26, "isotope": "39K", "quadrupole_coupling_size_MHz": 1.84, "highest_NQR_line_MHz": 0.931}, "Al1": {"Vzz_1e21_V_per_m2": -0.89, "asymmetry": 0.0, "Vzz_axis": "along c (towards a neighbouring F)", "isotope": "27Al", "quadrupole_coupling_size_MHz": 3.15, "highest_NQR_line_MHz": 0.946}, "Al2": {"Vzz_1e21_V_per_m2": -0.71, "asymmetry": 0.02, "Vzz_axis": "at right angles to c (towards a neighbouring F)", "isotope": "27Al", "quadrupole_coupling_size_MHz": 2.51, "highest_NQR_line_MHz": 0.752}, "F1": {"Vzz_1e21_V_per_m2": 5.14, "asymmetry": 0.0}, "F2": {"Vzz_1e21_V_per_m2": 5.61, "asymmetry": 0.16}, "F3": {"Vzz_1e21_V_per_m2": 4.85, "asymmetry": 0.01}, "F4": {"Vzz_1e21_V_per_m2": 5.24, "asymmetry": 0.18}, "F5": {"Vzz_1e21_V_per_m2": 5.34, "asymmetry": 0.15}, "F6": {"Vzz_1e21_V_per_m2": 5.31, "asymmetry": 0.05}, "F7": {"Vzz_1e21_V_per_m2": 5.1, "asymmetry": 0.08}}}, "ground_state": {"method": "r²SCAN", "program": "dft", "energy_above_hull_meV_per_atom": 0, "magnetic_order": "none"}, "notes_on_the_results": {"notes": ["By Löwdin's projections, Al1's p orbital along the axis of Vzz holds 0.38 electrons, and the two across it 0.39 each on average; Al2's p orbital along the axis of Vzz holds 0.39 electrons, and the two across it 0.39 each on average. These counts move charge from anions to cations, so they compare only between sites with like neighbours, and to about 0.03 electron. In our tests an imbalance of under 0.2 electron followed the gradient poorly."]}, "run_times": {"this_property": ["r²SCAN single point with electric field gradients (50 atoms, 48 k-points): 12 s on 16 vCPUs (AMD EPYC).", "r²SCAN single point (50 atoms, 48 k-points): 43 s on 16 vCPUs (AMD EPYC).", "Together these used 15 vCPU-minutes."]}}